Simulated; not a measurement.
{"formula": "Rb3Ce2YTe6", "space_group": "C2/m", "property": "band gap", "method": {"name": "HSE06, without phonons or spin–orbit coupling", "program": "dft", "known_error": "We have no test on such magnets, and in our tests on 44 magnetic insulators of 3d metals HSE06 missed the measured gap by 0.7 eV on average."}, "notes": ["Spin–orbit coupling, which is left out, splits a partly filled f shell, and may change this gap markedly.", "Coordinates of k are in the reciprocal axes of the conventional cell.", "The remaining notes are on the crystal's structure and ground state.", "r²SCAN leaves the 4f electron of trivalent Ce at the Fermi level, which can make an insulator a metal. A partly filled 4f shell has several states in r²SCAN, and a calculation can end in one that is up to 0.1 eV per atom above the lowest.", "r²SCAN+rVV10 can choose the wrong magnetic order, or give one to a crystal that really has none."], "structure": {"cell": {"a": 7.986, "b": 13.833, "c": 8.832, "beta": 107.55}, "sites": [["Rb", "2a", 0, 0, 0], ["Rb", "4g", 0, 0.3307, 0], ["Ce", "4h", 0, 0.1663, 0.5], ["Y", "2d", 0, 0.5, 0.5], ["Te", "4i", 0.2445, 0, 0.7067], ["Te", "8j", 0.2308, 0.3376, 0.7056]], "relaxed_in": "r²SCAN+rVV10", "starting_structure": "a calculated one from the Alexandria database"}, "values": {"band_gap_eV": 2.19, "gap_type": "indirect", "valence_top_at": "Γ", "conduction_bottom_at": "zone-boundary point k = (0, 1, 0)", "least_direct_gap_eV": 2.65, "least_direct_gap_at": "zone-boundary point k = (0, 1, 0)", "band_gap_with_spin_orbit_eV": null}, "ground_state": {"method": "r²SCAN+rVV10", "program": "dft", "energy_above_hull_meV_per_atom": 2, "band_gap_eV": 1.06, "band_gap_with_spin_orbit_eV": 1.0, "magnetic_order": "antiferromagnetic"}, "notes_on_the_results": {"notes": ["HSE06 with spin–orbit coupling isn't set up here for magnets. The change that the coupling makes in r²SCAN+rVV10 would leave a gap of 2.13 eV, but what it does to this partly filled shell there needn't hold in HSE06."]}, "run_times": {"this_property": ["HSE06 single point with band energies (12 atoms, 3×3×3 k-mesh, bands at 8 k-points, spin-polarised): 17 min on 16 vCPUs (Intel Xeon)."]}}